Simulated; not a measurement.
{"formula": "Cs2TaBr2Cl4", "space_group": "I4/mmm", "property": "refractive index and optical absorption", "method": {"name": "r²SCAN+rVV10 by independent particles, moved to HSE06's gap, without excitons, local fields, phonons or spin–orbit coupling", "program": "dft", "known_error": "We have no test on magnets, and in our tests on 54 other crystals with direct gaps over 1.2 eV, it missed the refractive index measured below the gap by 3% on average."}, "notes": ["Spin–orbit coupling, which is left out, may change the gap and this spectrum.", "The onsets share the error of HSE06's gap. In our one test on a magnet of a 4d or 5d metal HSE06's gap was about 2 eV wider than the measured one, and in 44 magnetic insulators of 3d metals it missed by 0.7 eV on average.", "Coordinates of k are in the reciprocal axes of the conventional cell.", "The remaining notes are on the crystal's structure and ground state.", "Without a U, the gap in r²SCAN+rVV10 of a compound with moments on an open d shell can be several times too narrow.", "The magnetic orders were compared without spin–orbit coupling, which is strong on Ta, and can change which is lowest.", "r²SCAN+rVV10 can choose the wrong magnetic order, or give one to a crystal that really has none."], "caution": "Some of these results are doubtful; see the notes after them.", "values": {"refractive_index_at_long_wavelengths": 1.91, "electronic_permittivity": 3.65, "refractive_index_at_589_nm": 1.76, "refractive_index_at_589_nm_by_polarisation": {"across c": 1.78, "along c": 1.73}, "birefringence_at_long_wavelengths": 0.081, "birefringence_at_589_nm": 0.062, "abbe_number": null, "onset_of_direct_absorption_at_1_per_μm_eV": 1.53, "onset_above_band_gap_eV": 0.41, "onset_of_direct_absorption_at_10_per_μm_eV": 1.59, "direct_absorption_at_589_nm_per_μm": 0, "efficiency_of_an_ideal_solar_cell_0.5_μm_thick_by_direct_absorption_percent": 7.5}, "structure": {"cell": {"a": 7.367, "c": 10.36}, "sites": [["Cs", "4d", 0, 0.5, 0.25], ["Ta", "2a", 0, 0, 0], ["Br", "4e", 0, 0, 0.2501], ["Cl", "8h", 0.2311, 0.2311, 0]], "relaxed_in": "r²SCAN+rVV10", "starting_structure": "a calculated one, made by putting other elements into a structure from the Materials Project or the Crystallography Open Database and relaxing it with the learned potential PET-OMat"}, "ground_state": {"method": "r²SCAN+rVV10", "program": "dft", "energy_above_hull_meV_per_atom": 0, "magnetic_order": "ferromagnetic", "kind_of_order_is_decided_in_this_method": false}, "notes_on_the_results": {"notes": ["Every transition is moved up by 0.97 eV, which makes the least direct gap 1.19 eV, as in HSE06. The band gap in HSE06 is 1.12 eV, and without phonons nothing is absorbed between the two.", "The transition across r²SCAN+rVV10's least direct gap, at the zone-boundary point k = (0, 0, 1), is forbidden or nearly so: its Kane energy 2|p|²/m is under 0.01 eV. No transition at that point up to 3.0 eV higher has a mean Kane energy of 1 eV.", "Direct absorption that is under 1 per μm, but can still matter in a thick piece, begins at the least direct gap of 1.19 eV.", "The polarisations' onsets lie close together: their spread, from where one reaches 1 per μm to where all do, is 0.06 eV.", "Up to 8 eV, the mean ε₂, smoothed by 0.1 eV, has peaks of 2.5 at 1.6 eV, 3.4 at 5.6 eV, 0.76 at 6.6 eV and 2.8 at 7.4 eV.", "The mean index rises by 0.2433 from 656 to 486 nm, for an Abbe number of 3.1, which doesn't count, since the crystal absorbs at or near those wavelengths.", "Sunlight (AM1.5G) offers 43.9 mA/cm² above the band gap of 1.12 eV, of which a film 500 nm thick on a mirror, with no reflection at its front, absorbs 10.4 by direct transitions. With only the radiative loss of a perfect absorber with that gap, a film's efficiency would be 7.5%. That is as uncertain as the absorption near the edge.", "The shift exceeds the gap that it corrects, so the strength of the absorption near the edge is uncertain. Where that absorption is strong, the index is uncertain too, even at long wavelengths. In a magnet one shift for all transitions is crude, and those within an ion's own shell, which colour many such crystals, are missing. Its magnetic order, with its orbitals, has less symmetry than the given structure, and so adds to any difference between polarisations. Domains, or warmth, would average that part out.", "The order of its spins splits polarisations that the given structure makes alike, so the spread of the onsets is unsure, and the birefringence may owe something to that order.", "The remaining notes are on the crystal's structure and ground state.", "The crystal's relaxation began in space group Fmmm with 9 atoms in the primitive cell, and ended within 0.03 Å of the higher symmetry of space group I4/mmm.", "The magnetic order is undecided, since the lowest states are too close to rank with confidence.", "The gap depends on the order: in r²SCAN+rVV10 and on the same k-points, another state, with opposed spins and no net moment, has a gap that is 0.20 eV wider.", "A distortion to a lower symmetry strains the crystal by up to 0.3% and shifts atoms by up to 0.02 Å, which is averaged out in the structure that is given."]}, "run_times": {"this_property": ["HSE06 single point with band energies (9 atoms, 3×3×3 k-mesh, bands at 7 k-points, spin-polarised): 43 s on 16 vCPUs (Intel Xeon).", "r²SCAN+rVV10 single point with independent-particle optics (9 atoms, 5×5×5 k-mesh, 92 bands, k·p interpolation between the k-points, spin-polarised): 30 s on 16 vCPUs (AMD EPYC).", "r²SCAN+rVV10 single point with independent-particle optics (9 atoms, 5×5×5 k-mesh, 1 k-point for the optics, 18 empty bands, spin-polarised): 47 s on 16 vCPUs (Intel Xeon).", "Together these used 32 vCPU-minutes."]}}